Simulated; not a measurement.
{"material": "amorphous Sr₀.₆La₀.₄O₁.₂ on 4H-SiC", "family": "amorphous insulators on GaN and silicon carbide", "design": {"channel": "4H-SiC", "host": "Sr", "guest": "La", "share": 0.4, "nitrogen": 0}, "what": "one periodic stack of amorphous Sr₀.₆La₀.₄O₁.₂ and 4H-SiC(0001), with two interfaces", "formula": "La16Sr24C120H24O60Si120", "method": "Quenched from the melt with the learned potential PET-MAD, and partly relaxed in r²SCAN with the channel's inner planes held. The barriers use this stack's line-up, HSE06 edges for the channel, and dielectric-dependent PBE0 edges for the vibrating glass. The channel is two mirrored halves, whose backs are capped with hydrogen and face each other across a gap.", "check_against_measurements": {"summary": "Barriers for holes were compared with 18 photoemission values from three groups, mostly of simple oxides on GaN. A change of insulator within one group's values was 0.63 eV off, against 1.03 eV for predicting no change, but among the metal oxides alone it was hardly better than predicting no change. Barriers for electrons failed the same check (1.6 eV off, no better than no change), and oxynitrides, the interface's own dipole and the other properties are unchecked.", "properties": {"barrier for holes": {"bar": "missed, with an error in a change of 0.63 eV, where 0.5 was allowed and predicting no change gives 1.03", "least_change_taken_as_resolved": "0.65 eV"}}, "failed": {"barrier for electrons": "an error in a change of 1.63 eV, against a bar of 0.50 and 1.60 for predicting no change"}}, "known_limit": "Against 12 measured cases on GaN and SiC, ten of this method's conduction edges were within about 0.8 eV, as often high as low. MgO's was about 3 eV too low, and that of an oxide of Al and Ti 1.5 eV too high. So a change in the barrier for electrons between insulators was no better than predicting none.", "caveats": ["By our own rule, a cell is partly crystallised if its cations' strongest Bragg peak is over half a perfect crystal's. Glassy ones have 0.15 to 0.4 of it, and some lie between.", "The hybrid's gaps of these glasses can miss those of real films by about 2 eV either way. Silica's is 9.9 eV against a measured 8.9 (Afanas'ev and Stesmans, 2000), and MgO's barriers on GaN are 2.3 eV for holes and 0.1 for electrons, against a measured 1.2 and 2.8 (Supardan and colleagues, 2019)."], "quench_ps": 13.8, "partly_crystallised": false, "strongest_bragg_peak_of_the_cations": 0.444, "barriers_ev": {"electrons": -0.424, "holes": 1.74}, "r2scan_gap_at_one_k_point_ev": 1.214, "largest_force_left_ev_angstrom": 0.107, "structure_from_learned_potential": {"lattice_angstrom": [[9.228, 5.328, 0.0], [-9.228, 5.328, 0.0], [0.0, 0.0, 48.419]], "sites_fractional": [["Si", 0.0012, 0.4998, 0.5622], ["Si", 0.1647, 0.833, 0.5664], ["Si", 0.0018, 0.0017, 0.5674], ["Si", 0.1685, 0.3361, 0.5658], ["Si", 0.3334, 0.6687, 0.5678], ["Si", 0.3367, 0.1734, 0.567], ["Si", 0.505, 0.5015, 0.5656], ["Si", 0.6671, 0.8341, 0.5669], ["Si", 0.499, 0.0013, 0.5689], ["Si", 0.6717, 0.3349, 0.5672], ["Si", 0.8347, 0.6671, 0.5668], ["Si", 0.8362, 0.1674, 0.5666], ["C", 0.169, 0.6689, 0.5528], ["C", 0.3333, 0.0018, 0.5543], ["C", 0.1678, 0.1684, 0.5534], ["C", 0.3359, 0.5031, 0.5534], ["C", 0.4997, 0.8353, 0.5543], ["C", 0.5045, 0.3343, 0.553], ["C", 0.6702, 0.6692, 0.553], ["C", 0.8351, 0.0005, 0.5535], ["C", 0.6671, 0.1659, 0.5541], ["C", 0.8341, 0.5015, 0.5526], ["C", 0.9998, 0.8343, 0.5534], ["C", 0.0011, 0.3332, 0.5522], ["Si", 0.1673, 0.6671, 0.5138], ["Si", 0.3336, 0.0005, 0.5148], ["Si", 0.1668, 0.1666, 0.5144], ["Si", 0.334, 0.5009, 0.5144], ["Si", 0.4998, 0.8339, 0.5149], ["Si", 0.5007, 0.3331, 0.5143], ["Si", 0.6675, 0.6674, 0.5142], ["Si", 0.8335, 0.9998, 0.5145], ["Si", 0.666, 0.1658, 0.5148], ["Si", 0.8331, 0.5001, 0.5137], ["Si", 0.9997, 0.8337, 0.5144], ["Si", 1.0, 0.333, 0.5135], ["C", 0.1667, 0.5, 0.5011], ["C", 0.3333, 0.8333, 0.5011], ["C", 0.1667, 1.0, 0.5011], ["C", 0.3333, 0.3333, 0.5011], ["C", 0.5, 0.6667, 0.5011], ["C", 0.5, 0.1667, 0.5011], ["C", 0.6667, 0.5, 0.5011], ["C", 0.8333, 0.8333, 0.5011], ["C", 0.6667, 1.0, 0.5011], ["C", 0.8333, 0.3333, 0.5011], ["C", 0.0, 0.6667, 0.5011], ["C", 0.0, 0.1667, 0.5011], ["Si", 0.1667, 0.5, 0.462], ["Si", 0.3333, 0.8333, 0.462], ["Si", 0.1667, 1.0, 0.462], ["Si", 0.3333, 0.3333, 0.462], ["Si", 0.5, 0.6667, 0.462], ["Si", 0.5, 0.1667, 0.462], ["Si", 0.6667, 0.5, 0.462], ["Si", 0.8333, 0.8333, 0.462], ["Si", 0.6667, 1.0, 0.462], ["Si", 0.8333, 0.3333, 0.462], ["Si", 0.0, 0.6667, 0.462], ["Si", 0.0, 0.1667, 0.462], ["C", 0.1667, 0.6667, 0.449], ["C", 0.3333, 0.0, 0.449], ["C", 0.1667, 0.1667, 0.449], ["C", 0.3333, 0.5, 0.449], ["C", 0.5, 0.8333, 0.449], ["C", 0.5, 0.3333, 0.449], ["C", 0.6667, 0.6667, 0.449], ["C", 0.8333, 0.0, 0.449], ["C", 0.6667, 0.1667, 0.449], ["C", 0.8333, 0.5, 0.449], ["C", 0.0, 0.8333, 0.449], ["C", 0.0, 0.3333, 0.449], ["Si", 0.1667, 0.6667, 0.41], ["Si", 0.3333, 0.0, 0.41], ["Si", 0.1667, 0.1667, 0.41], ["Si", 0.3333, 0.5, 0.41], ["Si", 0.5, 0.8333, 0.41], ["Si", 0.5, 0.3333, 0.41], ["Si", 0.6667, 0.6667, 0.41], ["Si", 0.8333, 0.0, 0.41], ["Si", 0.6667, 0.1667, 0.41], ["Si", 0.8333, 0.5, 0.41], ["Si", 0.0, 0.8333, 0.41], ["Si", 0.0, 0.3333, 0.41], ["C", 1.0, 0.5, 0.3971], ["C", 0.1667, 0.8333, 0.3971], ["C", 0.0, 0.0, 0.3971], ["C", 0.1667, 0.3333, 0.3971], ["C", 0.3333, 0.6667, 0.3971], ["C", 0.3333, 0.1667, 0.3971], ["C", 0.5, 0.5, 0.3971], ["C", 0.6667, 0.8333, 0.3971], ["C", 0.5, 1.0, 0.3971], ["C", 0.6667, 0.3333, 0.3971], ["C", 0.8333, 0.6667, 0.3971], ["C", 0.8333, 0.1667, 0.3971], ["Si", 1.0, 0.5, 0.358], ["Si", 0.1667, 0.8333, 0.358], ["Si", 0.0, 0.0, 0.358], ["Si", 0.1667, 0.3333, 0.358], ["Si", 0.3333, 0.6667, 0.358], ["Si", 0.3333, 0.1667, 0.358], ["Si", 0.5, 0.5, 0.358], ["Si", 0.6667, 0.8333, 0.358], ["Si", 0.5, 1.0, 0.358], ["Si", 0.6667, 0.3333, 0.358], ["Si", 0.8333, 0.6667, 0.358], ["Si", 0.8333, 0.1667, 0.358], ["C", 0.1667, 0.6667, 0.3449], ["C", 0.3333, 0.0, 0.3449], ["C", 0.1667, 0.1667, 0.3449], ["C", 0.3333, 0.5, 0.3449], ["C", 0.5, 0.8333, 0.3449], ["C", 0.5, 0.3333, 0.3449], ["C", 0.6667, 0.6667, 0.3449], ["C", 0.8333, 0.0, 0.3449], ["C", 0.6667, 0.1667, 0.3449], ["C", 0.8333, 0.5, 0.3449], ["C", 0.0, 0.8333, 0.3449], ["C", 0.0, 0.3333, 0.3449], ["H", 0.1667, 0.6667, 0.3229], ["H", 0.3333, 0.0, 0.3229], ["H", 0.1667, 0.1667, 0.3229], ["H", 0.3333, 0.5, 0.3229], ["H", 0.5, 0.8333, 0.3229], ["H", 0.5, 0.3333, 0.3229], ["H", 0.6667, 0.6667, 0.3229], ["H", 0.8333, 0.0, 0.3229], ["H", 0.6667, 0.1667, 0.3229], ["H", 0.8333, 0.5, 0.3229], ["H", 0.0, 0.8333, 0.3229], ["H", 0.0, 0.3333, 0.3229], ["Si", 0.9956, 0.4998, 0.9979], ["Si", 0.1607, 0.8306, 0.9977], ["Si", 0.999, 0.0018, 0.0055], ["Si", 0.1682, 0.3375, 0.998], ["Si", 0.3332, 0.6692, 0.9975], ["Si", 0.3306, 0.1615, 0.9986], ["Si", 0.4974, 0.499, 0.9994], ["Si", 0.6776, 0.834, 0.9985], ["Si", 0.5058, 0.0012, 0.9976], ["Si", 0.6611, 0.3337, 0.9978], ["Si", 0.8296, 0.6642, 0.01], ["Si", 0.8391, 0.1674, 0.9995], ["C", 0.164, 0.6665, 0.0116], ["C", 0.3324, 0.9959, 0.0116], ["C", 0.1681, 0.1691, 0.0129], ["C", 0.3331, 0.5022, 0.0122], ["C", 0.5056, 0.8336, 0.0111], ["C", 0.496, 0.331, 0.0124], ["C", 0.6635, 0.6647, 0.0142], ["C", 0.8329, 0.0004, 0.0145], ["C", 0.6698, 0.1703, 0.0117], ["C", 0.83, 0.4973, 0.0132], ["C", 0.9983, 0.8333, 0.014], ["C", 0.002, 0.3365, 0.0124], ["Si", 0.1671, 0.6667, 0.0509], ["Si", 0.3338, 0.9989, 0.0509], ["Si", 0.1673, 0.1679, 0.0521], ["Si", 0.3326, 0.5003, 0.0512], ["Si", 0.5009, 0.8335, 0.0508], ["Si", 0.4988, 0.3321, 0.0514], ["Si", 0.6646, 0.6662, 0.0531], ["Si", 0.8326, 0.0004, 0.0528], ["Si", 0.6667, 0.1672, 0.051], ["Si", 0.8326, 0.4979, 0.0527], ["Si", 0.0009, 0.834, 0.0535], ["Si", 0.0011, 0.3347, 0.0513], ["C", 0.1667, 0.5, 0.0649], ["C", 0.3333, 0.8333, 0.0649], ["C", 0.1667, 1.0, 0.0649], ["C", 0.3333, 0.3333, 0.0649], ["C", 0.5, 0.6667, 0.0649], ["C", 0.5, 0.1667, 0.0649], ["C", 0.6667, 0.5, 0.0649], ["C", 0.8333, 0.8333, 0.0649], ["C", 0.6667, 1.0, 0.0649], ["C", 0.8333, 0.3333, 0.0649], ["C", 0.0, 0.6667, 0.0649], ["C", 0.0, 0.1667, 0.0649], ["Si", 0.1667, 0.5, 0.104], ["Si", 0.3333, 0.8333, 0.104], ["Si", 0.1667, 1.0, 0.104], ["Si", 0.3333, 0.3333, 0.104], ["Si", 0.5, 0.6667, 0.104], ["Si", 0.5, 0.1667, 0.104], ["Si", 0.6667, 0.5, 0.104], ["Si", 0.8333, 0.8333, 0.104], ["Si", 0.6667, 1.0, 0.104], ["Si", 0.8333, 0.3333, 0.104], ["Si", 0.0, 0.6667, 0.104], ["Si", 0.0, 0.1667, 0.104], ["C", 0.1667, 0.6667, 0.117], ["C", 0.3333, 0.0, 0.117], ["C", 0.1667, 0.1667, 0.117], ["C", 0.3333, 0.5, 0.117], ["C", 0.5, 0.8333, 0.117], ["C", 0.5, 0.3333, 0.117], ["C", 0.6667, 0.6667, 0.117], ["C", 0.8333, 0.0, 0.117], ["C", 0.6667, 0.1667, 0.117], ["C", 0.8333, 0.5, 0.117], ["C", 0.0, 0.8333, 0.117], ["C", 0.0, 0.3333, 0.117], ["Si", 0.1667, 0.6667, 0.156], ["Si", 0.3333, 0.0, 0.156], ["Si", 0.1667, 0.1667, 0.156], ["Si", 0.3333, 0.5, 0.156], ["Si", 0.5, 0.8333, 0.156], ["Si", 0.5, 0.3333, 0.156], ["Si", 0.6667, 0.6667, 0.156], ["Si", 0.8333, 0.0, 0.156], ["Si", 0.6667, 0.1667, 0.156], ["Si", 0.8333, 0.5, 0.156], ["Si", 0.0, 0.8333, 0.156], ["Si", 0.0, 0.3333, 0.156], ["C", 1.0, 0.5, 0.1689], ["C", 0.1667, 0.8333, 0.1689], ["C", 0.0, 0.0, 0.1689], ["C", 0.1667, 0.3333, 0.1689], ["C", 0.3333, 0.6667, 0.1689], ["C", 0.3333, 0.1667, 0.1689], ["C", 0.5, 0.5, 0.1689], ["C", 0.6667, 0.8333, 0.1689], ["C", 0.5, 1.0, 0.1689], ["C", 0.6667, 0.3333, 0.1689], ["C", 0.8333, 0.6667, 0.1689], ["C", 0.8333, 0.1667, 0.1689], ["Si", 1.0, 0.5, 0.208], ["Si", 0.1667, 0.8333, 0.208], ["Si", 0.0, 0.0, 0.208], ["Si", 0.1667, 0.3333, 0.208], ["Si", 0.3333, 0.6667, 0.208], ["Si", 0.3333, 0.1667, 0.208], ["Si", 0.5, 0.5, 0.208], ["Si", 0.6667, 0.8333, 0.208], ["Si", 0.5, 1.0, 0.208], ["Si", 0.6667, 0.3333, 0.208], ["Si", 0.8333, 0.6667, 0.208], ["Si", 0.8333, 0.1667, 0.208], ["C", 0.1667, 0.6667, 0.221], ["C", 0.3333, 0.0, 0.221], ["C", 0.1667, 0.1667, 0.221], ["C", 0.3333, 0.5, 0.221], ["C", 0.5, 0.8333, 0.221], ["C", 0.5, 0.3333, 0.221], ["C", 0.6667, 0.6667, 0.221], ["C", 0.8333, 0.0, 0.221], ["C", 0.6667, 0.1667, 0.221], ["C", 0.8333, 0.5, 0.221], ["C", 0.0, 0.8333, 0.221], ["C", 0.0, 0.3333, 0.221], ["H", 0.1667, 0.6667, 0.2431], ["H", 0.3333, 0.0, 0.2431], ["H", 0.1667, 0.1667, 0.2431], ["H", 0.3333, 0.5, 0.2431], ["H", 0.5, 0.8333, 0.2431], ["H", 0.5, 0.3333, 0.2431], ["H", 0.6667, 0.6667, 0.2431], ["H", 0.8333, 0.0, 0.2431], ["H", 0.6667, 0.1667, 0.2431], ["H", 0.8333, 0.5, 0.2431], ["H", 0.0, 0.8333, 0.2431], ["H", 0.0, 0.3333, 0.2431], ["La", 0.9158, 0.2083, 0.8212], ["O", 0.0039, 0.0012, 0.6013], ["O", 0.125, 0.2446, 0.7918], ["Sr", 0.3064, 0.4858, 0.8169], ["O", 0.7073, 0.1345, 0.849], ["O", 0.963, 0.2155, 0.9084], ["Sr", 0.2231, 0.1107, 0.8178], ["Sr", 0.6143, 0.4446, 0.6345], ["O", 0.1734, 0.7477, 0.8991], ["La", 0.023, 0.1906, 0.6336], ["O", 0.6572, 0.3472, 0.9645], ["O", 0.9104, 0.8831, 0.9123], ["O", 0.5131, 0.5155, 0.9665], ["O", 0.3181, 0.5347, 0.896], ["O", 0.768, 0.006, 0.6539], ["O", 0.2221, 0.6737, 0.7915], ["O", 0.209, 0.3498, 0.6647], ["O", 0.7101, 0.1739, 0.7178], ["O", 0.434, 0.7631, 0.6898], ["O", 0.0892, 0.4224, 0.8429], ["Sr", 0.3251, 0.9458, 0.9335], ["Sr", 0.5014, 0.7818, 0.7851], ["O", 0.6943, 0.347, 0.6005], ["O", 0.3288, 0.6722, 0.9641], ["O", 0.5151, 0.5011, 0.5985], ["La", 0.4598, 0.9784, 0.703], ["Sr", 0.3525, 0.5031, 0.6281], ["Sr", 0.7198, 0.1991, 0.9358], ["O", 0.4797, 0.1493, 0.6639], ["La", 0.3458, 0.7412, 0.8711], ["Sr", 0.2694, 0.9114, 0.768], ["Sr", 0.133, 0.4542, 0.7592], ["O", 0.5193, 0.0093, 0.9645], ["Sr", 0.984, 0.572, 0.8174], ["La", 0.0625, 0.8748, 0.8785], ["O", 0.6663, 0.8312, 0.6004], ["La", 0.5353, 0.4221, 0.7702], ["O", 0.6569, 0.4986, 0.7282], ["La", 0.1729, 0.2988, 0.8779], ["O", 0.9677, 0.4953, 0.9652], ["O", 0.8697, 0.8702, 0.7199], ["La", 0.8169, 0.8179, 0.6335], ["O", 0.3225, 0.6694, 0.6014], ["La", 0.5136, 0.1627, 0.8601], ["O", 0.4075, 0.5376, 0.7689], ["La", 0.0422, 0.8102, 0.6912], ["Sr", 0.7918, 0.4153, 0.6964], ["O", 0.7461, 0.5845, 0.791], ["O", 0.8574, 0.1517, 0.9671], ["O", 0.8888, 0.7007, 0.8505], ["O", 0.7784, 0.0114, 0.7841], ["La", 0.2763, 0.0084, 0.6313], ["Sr", 0.6112, 0.6847, 0.702], ["Sr", 0.8714, 0.0981, 0.6976], ["Sr", 0.8893, 0.6759, 0.7512], ["O", 0.0418, 0.9029, 0.7834], ["O", 0.9985, 0.0564, 0.8483], ["La", 0.0039, 0.5943, 0.6263], ["Sr", 0.6076, 0.5636, 0.8634], ["O", 0.2982, 0.9665, 0.8518], ["O", 0.5332, 0.7079, 0.8347], ["Sr", 0.7789, 0.9988, 0.8817], ["O", 0.3156, 0.1522, 0.9654], ["O", 0.4934, 0.0039, 0.603], ["O", 0.6273, 0.5518, 0.9117], ["Sr", 0.8203, 0.8127, 0.8157], ["O", 0.3401, 0.1857, 0.6006], ["O", 0.3854, 0.3301, 0.8464], ["O", 0.1536, 0.8192, 0.5999], ["O", 0.1706, 0.3329, 0.9646], ["O", 0.4887, 0.9373, 0.7503], ["O", 0.5903, 0.6498, 0.6533], ["Sr", 0.6973, 0.1816, 0.6332], ["O", 0.8532, 0.177, 0.5997], ["Sr", 0.1375, 0.5074, 0.9332], ["O", 0.839, 0.6592, 0.6007], ["La", 0.4553, 0.3337, 0.9316], ["O", 0.0904, 0.2424, 0.7259], ["Sr", 0.5062, 0.8315, 0.6362], ["O", 0.8928, 0.3538, 0.7856], ["O", 0.1625, 0.3393, 0.5992], ["O", 0.0204, 0.5962, 0.7183], ["La", 0.674, 0.1608, 0.7655], ["Sr", 0.83, 0.6661, 0.9425], ["O", 0.1242, 0.8276, 0.9654], ["Sr", 0.1771, 0.5499, 0.6859], ["O", 0.0851, 0.0125, 0.6621], ["La", 0.0272, 0.0926, 0.9415], ["O", 0.7217, 0.8281, 0.9667], ["O", 0.9362, 0.3849, 0.6561], ["O", 0.4623, 0.1735, 0.7834], ["O", 0.1811, 0.7616, 0.6583], ["O", 0.8557, 0.6261, 0.66], ["La", 0.992, 0.0586, 0.7586], ["O", 0.215, 0.1551, 0.9081], ["Sr", 0.2565, 0.2045, 0.695], ["Sr", 0.5267, 0.708, 0.9334], ["O", 0.527, 0.1899, 0.9055], ["O", 0.2437, 0.9757, 0.7183], ["O", 0.5262, 0.8803, 0.8983]]}, "structure_after_r2scan": {"lattice_angstrom": [[9.228, 5.328, 0.0], [-9.228, 5.328, 0.0], [0.0, 0.0, 48.419]], "sites_fractional": [["Si", 0.0006, 0.4989, 0.5571], ["Si", 0.1629, 0.8328, 0.5663], ["Si", 0.0007, 0.0014, 0.5675], ["Si", 0.1686, 0.335, 0.5659], ["Si", 0.3336, 0.6669, 0.5676], ["Si", 0.3359, 0.1719, 0.5672], ["Si", 0.5035, 0.5004, 0.5654], ["Si", 0.6661, 0.8333, 0.5667], ["Si", 0.4971, 0.9992, 0.5684], ["Si", 0.6704, 0.333, 0.5669], ["Si", 0.8338, 0.6685, 0.5664], ["Si", 0.8335, 0.1652, 0.5664], ["C", 0.1678, 0.6678, 0.5529], ["C", 0.3318, 0.0004, 0.5543], ["C", 0.1673, 0.1678, 0.5536], ["C", 0.3346, 0.5016, 0.5533], ["C", 0.4986, 0.8339, 0.5541], ["C", 0.5039, 0.3335, 0.5531], ["C", 0.6687, 0.6681, 0.5529], ["C", 0.8341, 0.9999, 0.5534], ["C", 0.6659, 0.165, 0.554], ["C", 0.8338, 0.5012, 0.5527], ["C", 0.9991, 0.8343, 0.5533], ["C", 0.0003, 0.3318, 0.5522], ["Si", 0.1679, 0.6677, 0.5132], ["Si", 0.3331, 0.0006, 0.5149], ["Si", 0.1671, 0.1666, 0.5146], ["Si", 0.3342, 0.5005, 0.5144], ["Si", 0.5, 0.8335, 0.5149], ["Si", 0.5003, 0.3325, 0.5144], ["Si", 0.6673, 0.6676, 0.5142], ["Si", 0.833, 0.9994, 0.5146], ["Si", 0.6653, 0.1651, 0.5148], ["Si", 0.8323, 0.5002, 0.5131], ["Si", 0.9996, 0.8344, 0.5144], ["Si", 0.9999, 0.332, 0.513], ["C", 0.1667, 0.5, 0.5011], ["C", 0.3333, 0.8333, 0.5011], ["C", 0.1667, 1.0, 0.5011], ["C", 0.3333, 0.3333, 0.5011], ["C", 0.5, 0.6667, 0.5011], ["C", 0.5, 0.1667, 0.5011], ["C", 0.6667, 0.5, 0.5011], ["C", 0.8333, 0.8333, 0.5011], ["C", 0.6667, 1.0, 0.5011], ["C", 0.8333, 0.3333, 0.5011], ["C", 0.0, 0.6667, 0.5011], ["C", 0.0, 0.1667, 0.5011], ["Si", 0.1667, 0.5, 0.462], ["Si", 0.3333, 0.8333, 0.462], ["Si", 0.1667, 1.0, 0.462], ["Si", 0.3333, 0.3333, 0.462], ["Si", 0.5, 0.6667, 0.462], ["Si", 0.5, 0.1667, 0.462], ["Si", 0.6667, 0.5, 0.462], ["Si", 0.8333, 0.8333, 0.462], ["Si", 0.6667, 1.0, 0.462], ["Si", 0.8333, 0.3333, 0.462], ["Si", 0.0, 0.6667, 0.462], ["Si", 0.0, 0.1667, 0.462], ["C", 0.1667, 0.6667, 0.449], ["C", 0.3333, 0.0, 0.449], ["C", 0.1667, 0.1667, 0.449], ["C", 0.3333, 0.5, 0.449], ["C", 0.5, 0.8333, 0.449], ["C", 0.5, 0.3333, 0.449], ["C", 0.6667, 0.6667, 0.449], ["C", 0.8333, 0.0, 0.449], ["C", 0.6667, 0.1667, 0.449], ["C", 0.8333, 0.5, 0.449], ["C", 0.0, 0.8333, 0.449], ["C", 0.0, 0.3333, 0.449], ["Si", 0.1667, 0.6667, 0.41], ["Si", 0.3333, 0.0, 0.41], ["Si", 0.1667, 0.1667, 0.41], ["Si", 0.3333, 0.5, 0.41], ["Si", 0.5, 0.8333, 0.41], ["Si", 0.5, 0.3333, 0.41], ["Si", 0.6667, 0.6667, 0.41], ["Si", 0.8333, 0.0, 0.41], ["Si", 0.6667, 0.1667, 0.41], ["Si", 0.8333, 0.5, 0.41], ["Si", 0.0, 0.8333, 0.41], ["Si", 0.0, 0.3333, 0.41], ["C", 1.0, 0.5, 0.3971], ["C", 0.1667, 0.8333, 0.3971], ["C", 0.0, 0.0, 0.3971], ["C", 0.1667, 0.3333, 0.3971], ["C", 0.3333, 0.6667, 0.3971], ["C", 0.3333, 0.1667, 0.3971], ["C", 0.5, 0.5, 0.3971], ["C", 0.6667, 0.8333, 0.3971], ["C", 0.5, 1.0, 0.3971], ["C", 0.6667, 0.3333, 0.3971], ["C", 0.8333, 0.6667, 0.3971], ["C", 0.8333, 0.1667, 0.3971], ["Si", 1.0, 0.5, 0.358], ["Si", 0.1667, 0.8333, 0.358], ["Si", 0.0, 0.0, 0.358], ["Si", 0.1667, 0.3333, 0.358], ["Si", 0.3333, 0.6667, 0.358], ["Si", 0.3333, 0.1667, 0.358], ["Si", 0.5, 0.5, 0.358], ["Si", 0.6667, 0.8333, 0.358], ["Si", 0.5, 1.0, 0.358], ["Si", 0.6667, 0.3333, 0.358], ["Si", 0.8333, 0.6667, 0.358], ["Si", 0.8333, 0.1667, 0.358], ["C", 0.1667, 0.6667, 0.3449], ["C", 0.3333, 0.0, 0.3449], ["C", 0.1667, 0.1667, 0.3449], ["C", 0.3333, 0.5, 0.3449], ["C", 0.5, 0.8333, 0.3449], ["C", 0.5, 0.3333, 0.3449], ["C", 0.6667, 0.6667, 0.3449], ["C", 0.8333, 0.0, 0.3449], ["C", 0.6667, 0.1667, 0.3449], ["C", 0.8333, 0.5, 0.3449], ["C", 0.0, 0.8333, 0.3449], ["C", 0.0, 0.3333, 0.3449], ["H", 0.1667, 0.6667, 0.3229], ["H", 0.3333, 0.0, 0.3229], ["H", 0.1667, 0.1667, 0.3229], ["H", 0.3333, 0.5, 0.3229], ["H", 0.5, 0.8333, 0.3229], ["H", 0.5, 0.3333, 0.3229], ["H", 0.6667, 0.6667, 0.3229], ["H", 0.8333, 0.0, 0.3229], ["H", 0.6667, 0.1667, 0.3229], ["H", 0.8333, 0.5, 0.3229], ["H", 0.0, 0.8333, 0.3229], ["H", 0.0, 0.3333, 0.3229], ["Si", 0.996, 0.4995, 0.9978], ["Si", 0.1611, 0.8302, 0.998], ["Si", 0.9981, 0.0003, 0.0092], ["Si", 0.1666, 0.3355, 0.9975], ["Si", 0.3324, 0.6677, 0.9972], ["Si", 0.3308, 0.159, 0.9987], ["Si", 0.4966, 0.4973, 0.9992], ["Si", 0.6756, 0.8326, 0.9984], ["Si", 0.5043, 0.9995, 0.9977], ["Si", 0.6603, 0.3325, 0.9977], ["Si", 0.8289, 0.6638, 0.0098], ["Si", 0.8377, 0.1679, 0.9994], ["C", 0.1642, 0.6659, 0.0116], ["C", 0.3322, 0.9947, 0.0119], ["C", 0.1668, 0.1669, 0.0125], ["C", 0.332, 0.5004, 0.0118], ["C", 0.5044, 0.8321, 0.011], ["C", 0.4952, 0.3297, 0.0123], ["C", 0.6629, 0.6637, 0.014], ["C", 0.8318, 0.9998, 0.0143], ["C", 0.6687, 0.1689, 0.0116], ["C", 0.8298, 0.4973, 0.0129], ["C", 0.9979, 0.8321, 0.0144], ["C", 0.0013, 0.3357, 0.0122], ["Si", 0.1675, 0.6665, 0.0508], ["Si", 0.3342, 0.9985, 0.0509], ["Si", 0.1675, 0.1682, 0.0524], ["Si", 0.3322, 0.5, 0.0509], ["Si", 0.5005, 0.8329, 0.0506], ["Si", 0.4989, 0.3316, 0.0512], ["Si", 0.6642, 0.6656, 0.053], ["Si", 0.8319, 0.0003, 0.0531], ["Si", 0.6666, 0.1674, 0.0508], ["Si", 0.8322, 0.4979, 0.0526], ["Si", 0.0008, 0.8333, 0.054], ["Si", 0.0012, 0.335, 0.0511], ["C", 0.1667, 0.5, 0.0649], ["C", 0.3333, 0.8333, 0.0649], ["C", 0.1667, 1.0, 0.0649], ["C", 0.3333, 0.3333, 0.0649], ["C", 0.5, 0.6667, 0.0649], ["C", 0.5, 0.1667, 0.0649], ["C", 0.6667, 0.5, 0.0649], ["C", 0.8333, 0.8333, 0.0649], ["C", 0.6667, 1.0, 0.0649], ["C", 0.8333, 0.3333, 0.0649], ["C", 0.0, 0.6667, 0.0649], ["C", 0.0, 0.1667, 0.0649], ["Si", 0.1667, 0.5, 0.104], ["Si", 0.3333, 0.8333, 0.104], ["Si", 0.1667, 1.0, 0.104], ["Si", 0.3333, 0.3333, 0.104], ["Si", 0.5, 0.6667, 0.104], ["Si", 0.5, 0.1667, 0.104], ["Si", 0.6667, 0.5, 0.104], ["Si", 0.8333, 0.8333, 0.104], ["Si", 0.6667, 1.0, 0.104], ["Si", 0.8333, 0.3333, 0.104], ["Si", 0.0, 0.6667, 0.104], ["Si", 0.0, 0.1667, 0.104], ["C", 0.1667, 0.6667, 0.117], ["C", 0.3333, 0.0, 0.117], ["C", 0.1667, 0.1667, 0.117], ["C", 0.3333, 0.5, 0.117], ["C", 0.5, 0.8333, 0.117], ["C", 0.5, 0.3333, 0.117], ["C", 0.6667, 0.6667, 0.117], ["C", 0.8333, 0.0, 0.117], ["C", 0.6667, 0.1667, 0.117], ["C", 0.8333, 0.5, 0.117], ["C", 0.0, 0.8333, 0.117], ["C", 0.0, 0.3333, 0.117], ["Si", 0.1667, 0.6667, 0.156], ["Si", 0.3333, 0.0, 0.156], ["Si", 0.1667, 0.1667, 0.156], ["Si", 0.3333, 0.5, 0.156], ["Si", 0.5, 0.8333, 0.156], ["Si", 0.5, 0.3333, 0.156], ["Si", 0.6667, 0.6667, 0.156], ["Si", 0.8333, 0.0, 0.156], ["Si", 0.6667, 0.1667, 0.156], ["Si", 0.8333, 0.5, 0.156], ["Si", 0.0, 0.8333, 0.156], ["Si", 0.0, 0.3333, 0.156], ["C", 1.0, 0.5, 0.1689], ["C", 0.1667, 0.8333, 0.1689], ["C", 0.0, 0.0, 0.1689], ["C", 0.1667, 0.3333, 0.1689], ["C", 0.3333, 0.6667, 0.1689], ["C", 0.3333, 0.1667, 0.1689], ["C", 0.5, 0.5, 0.1689], ["C", 0.6667, 0.8333, 0.1689], ["C", 0.5, 1.0, 0.1689], ["C", 0.6667, 0.3333, 0.1689], ["C", 0.8333, 0.6667, 0.1689], ["C", 0.8333, 0.1667, 0.1689], ["Si", 1.0, 0.5, 0.208], ["Si", 0.1667, 0.8333, 0.208], ["Si", 0.0, 0.0, 0.208], ["Si", 0.1667, 0.3333, 0.208], ["Si", 0.3333, 0.6667, 0.208], ["Si", 0.3333, 0.1667, 0.208], ["Si", 0.5, 0.5, 0.208], ["Si", 0.6667, 0.8333, 0.208], ["Si", 0.5, 1.0, 0.208], ["Si", 0.6667, 0.3333, 0.208], ["Si", 0.8333, 0.6667, 0.208], ["Si", 0.8333, 0.1667, 0.208], ["C", 0.1667, 0.6667, 0.221], ["C", 0.3333, 0.0, 0.221], ["C", 0.1667, 0.1667, 0.221], ["C", 0.3333, 0.5, 0.221], ["C", 0.5, 0.8333, 0.221], ["C", 0.5, 0.3333, 0.221], ["C", 0.6667, 0.6667, 0.221], ["C", 0.8333, 0.0, 0.221], ["C", 0.6667, 0.1667, 0.221], ["C", 0.8333, 0.5, 0.221], ["C", 0.0, 0.8333, 0.221], ["C", 0.0, 0.3333, 0.221], ["H", 0.1667, 0.6667, 0.2431], ["H", 0.3333, 0.0, 0.2431], ["H", 0.1667, 0.1667, 0.2431], ["H", 0.3333, 0.5, 0.2431], ["H", 0.5, 0.8333, 0.2431], ["H", 0.5, 0.3333, 0.2431], ["H", 0.6667, 0.6667, 0.2431], ["H", 0.8333, 0.0, 0.2431], ["H", 0.6667, 0.1667, 0.2431], ["H", 0.8333, 0.5, 0.2431], ["H", 0.0, 0.8333, 0.2431], ["H", 0.0, 0.3333, 0.2431], ["La", 0.8961, 0.1895, 0.8209], ["O", 0.0019, 0.0, 0.6014], ["O", 0.1046, 0.2187, 0.7919], ["Sr", 0.2893, 0.4606, 0.8149], ["O", 0.6914, 0.1187, 0.8497], ["O", 0.9463, 0.1921, 0.9083], ["Sr", 0.2035, 0.0826, 0.818], ["Sr", 0.6049, 0.4366, 0.6338], ["O", 0.152, 0.7176, 0.8995], ["La", 0.0165, 0.1886, 0.6341], ["O", 0.6584, 0.3473, 0.9644], ["O", 0.8937, 0.863, 0.9125], ["O", 0.5141, 0.5133, 0.9662], ["O", 0.3139, 0.5151, 0.8956], ["O", 0.7663, 0.0047, 0.653], ["O", 0.2094, 0.6505, 0.7912], ["O", 0.2091, 0.3463, 0.6652], ["O", 0.6926, 0.1575, 0.7187], ["O", 0.4251, 0.7549, 0.6885], ["O", 0.0814, 0.4073, 0.8422], ["Sr", 0.3206, 0.9246, 0.9332], ["Sr", 0.4833, 0.7502, 0.7826], ["O", 0.6982, 0.3491, 0.6001], ["O", 0.3276, 0.6701, 0.9637], ["O", 0.5089, 0.4995, 0.5984], ["La", 0.4457, 0.9666, 0.703], ["Sr", 0.3465, 0.501, 0.6281], ["Sr", 0.7109, 0.1917, 0.9358], ["O", 0.4733, 0.129, 0.663], ["La", 0.3338, 0.7188, 0.8703], ["Sr", 0.2458, 0.8821, 0.767], ["Sr", 0.1002, 0.4316, 0.7578], ["O", 0.5155, 0.0056, 0.9646], ["Sr", 0.9923, 0.5605, 0.8197], ["La", 0.0399, 0.8417, 0.8788], ["O", 0.6647, 0.8304, 0.6001], ["La", 0.4889, 0.3894, 0.7654], ["O", 0.6245, 0.4637, 0.7251], ["La", 0.156, 0.2779, 0.8773], ["O", 0.9687, 0.4962, 0.9652], ["O", 0.8439, 0.8391, 0.7199], ["La", 0.813, 0.8127, 0.6332], ["O", 0.3185, 0.6664, 0.601], ["La", 0.4918, 0.134, 0.8618], ["O", 0.3645, 0.508, 0.7633], ["La", 0.0262, 0.7945, 0.6918], ["Sr", 0.7781, 0.3949, 0.6958], ["O", 0.6735, 0.578, 0.7865], ["O", 0.8533, 0.15, 0.9669], ["O", 0.8695, 0.6753, 0.8493], ["O", 0.762, 0.9976, 0.7844], ["La", 0.2679, 0.0007, 0.6313], ["Sr", 0.5869, 0.6589, 0.7015], ["Sr", 0.8422, 0.0636, 0.699], ["Sr", 0.8517, 0.6441, 0.7519], ["O", 0.014, 0.8671, 0.7834], ["O", 0.976, 0.0355, 0.8481], ["La", 0.9952, 0.5874, 0.6265], ["Sr", 0.5793, 0.5356, 0.8634], ["O", 0.2728, 0.9366, 0.8521], ["O", 0.5066, 0.6851, 0.8357], ["Sr", 0.7631, 0.9794, 0.8815], ["O", 0.3129, 0.1453, 0.9658], ["O", 0.4905, 0.0003, 0.6024], ["O", 0.619, 0.5305, 0.9111], ["Sr", 0.7955, 0.7909, 0.8161], ["O", 0.3408, 0.1822, 0.6009], ["O", 0.3636, 0.3015, 0.8466], ["O", 0.1499, 0.8139, 0.5997], ["O", 0.1676, 0.3256, 0.9642], ["O", 0.4715, 0.916, 0.7505], ["O", 0.5858, 0.6457, 0.6526], ["Sr", 0.6906, 0.1752, 0.6322], ["O", 0.8519, 0.1784, 0.5993], ["Sr", 0.1339, 0.4985, 0.933], ["O", 0.8364, 0.6579, 0.6002], ["La", 0.4378, 0.3197, 0.9319], ["O", 0.0626, 0.2123, 0.7258], ["Sr", 0.5033, 0.8291, 0.6358], ["O", 0.8714, 0.3431, 0.7871], ["O", 0.158, 0.3386, 0.5992], ["O", 0.0012, 0.577, 0.719], ["La", 0.6482, 0.1402, 0.7662], ["Sr", 0.8163, 0.6353, 0.9428], ["O", 0.1206, 0.8278, 0.966], ["Sr", 0.1666, 0.5406, 0.6858], ["O", 0.0708, 0.999, 0.6624], ["La", 0.0095, 0.0751, 0.9409], ["O", 0.7215, 0.829, 0.9667], ["O", 0.9346, 0.3782, 0.6549], ["O", 0.4298, 0.1457, 0.7819], ["O", 0.1655, 0.7498, 0.6584], ["O", 0.8481, 0.6126, 0.6591], ["La", 0.9711, 0.0329, 0.7593], ["O", 0.199, 0.1441, 0.9091], ["Sr", 0.2375, 0.1898, 0.696], ["Sr", 0.5265, 0.6985, 0.9333], ["O", 0.5082, 0.1694, 0.9071], ["O", 0.2299, 0.9627, 0.7181], ["O", 0.5096, 0.8645, 0.8984]]}, "definitions": "The barrier for holes is the channel's valence edge less the insulator's, and that for electrons is the insulator's conduction edge less the channel's. By our own rule, the glass's valence edge passes over one filled level for every 20 anions, which in oxides usually puts it 0.2 to 0.7 eV under the highest, and with nitrogen can put it further. Its conduction edge passes over up to as many empty levels that are spread over fewer than ten atoms.", "run_times": ["r²SCAN and HSE06 on the channel's crystal (8 atoms): 8 s on 16 vCPUs (Intel Xeon).", "melt, quench and vibrations of the glass with PET-MAD, 6 runs (99 atoms): 1,492 to 2,119 s each on 4 vCPUs (AMD EPYC).", "r²SCAN relaxation of the glass in the DFT code, 6 runs (99 atoms): 334 to 785 s each on 16 vCPUs (AMD EPYC, Intel Xeon).", "levels of the glass in the DFT code, once with HSE06 and twice with dielectric-dependent PBE0, 6 runs (99 atoms): 349 to 978 s each on 16 vCPUs (AMD EPYC, Intel Xeon).", "melt and quench of the insulator on the channel with PET-MAD, 10 runs (268 atoms): 1,048 to 1,860 s each on 16 vCPUs (AMD EPYC).", "r²SCAN relaxation of the stack in the DFT code, 10 runs (364 atoms): 319 to 863 s each on 16 vCPUs (Intel Xeon)."]}